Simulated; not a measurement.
{"formula": "Ca2NiRuO6", "space_group": "C2/m", "property": "band gap", "method": {"name": "HSE06, without phonons or spin–orbit coupling", "program": "dft", "known_error": "In our tests on 44 magnetic insulators of 3d metals, HSE06 missed the measured gap, mostly an edge of absorption, by 0.7 eV on average, and was usually too wide."}, "notes": ["Those differ slightly, which adds to the error of any difference between the runs, and can by itself fail a check.", "The least direct gap is taken within one spin.", "An atomic sphere holds only a third to three quarters of a 4d or 5d ion's spin.", "Coordinates of k are in the reciprocal axes of the conventional cell.", "The remaining notes are on the crystal's structure and ground state.", "r²SCAN+U can choose the wrong magnetic order, or give one to a crystal that really has none."], "caution": "Some of these results are doubtful; see the notes after them.", "values": {"band_gap_eV": 0.09, "gap_type": "indirect", "valence_top_at": "zone-boundary point k = (1, 0, 0)", "conduction_bottom_at": "zone-boundary point k = (0, 0, 0.5)", "least_direct_gap_eV": 0.34, "least_direct_gap_at": "zone-boundary point k = (0, 0, 0.5)", "sizes_of_the_largest_moments_within_atomic_spheres_μB": {"Ni": 1.69, "Ru": 1.14, "O": 0.13}}, "structure": {"cell": {"a": 9.35, "b": 5.411, "c": 5.467, "beta": 125.38}, "sites": [["Ca", "4i", 0.2502, 0, 0.7348], ["Ni", "2a", 0, 0, 0], ["Ru", "2d", 0, 0.5, 0.5], ["O", "4i", 0.2599, 0, 0.1654], ["O", "8j", 0.0533, 0.2541, 0.3112]], "relaxed_in": "r²SCAN+U (U = 2.4 eV on Ni)", "starting_structure": "a calculated one from the Alexandria database"}, "ground_state": {"method": "r²SCAN+U", "program": "dft", "energy_above_hull_meV_per_atom": 21, "band_gap_eV": 0.0, "magnetic_order": "ferromagnetic", "kind_of_order_is_decided_in_this_method": false}, "notes_on_the_results": {"notes": ["Both edges belong to the majority spin.", "HSE06 can hold up moments and open a false gap in a compound of a 4d or 5d metal that is really a metal, as many ruthenates and molybdates are.", "The remaining notes are on the crystal's structure and ground state.", "The magnetic order is undecided, since the lowest states are too close to rank with confidence.", "The crystal comes out as a metal with its U, which suits insulators: a U favours moments, and an order of charges or orbitals that would open a gap can be missed.", "The ground state leaves out spin–orbit coupling, which is strong on Ru, and can change or remove the moments, and with them the order and any gap."]}, "run_times": {"this_property": ["HSE06 single point with band energies, 3 runs (10 atoms, 5×5×5 k-mesh, spin-polarised): from 51 s (bands at 17 k-points) to 63 s (bands at 5 k-points) on 16 vCPUs (AMD EPYC), summing to 2.9 min.", "PBEsol+U single point, 6 runs (10 atoms, 3×3×3 k-mesh, spin-polarised): 5 to 6 s each on 4 vCPUs (AMD EPYC), summing to 35 s.", "PBEsol+U search for the lowest filling of the orbitals (10 atoms, 3×3×3 k-mesh, spin-polarised, light settings): 24 s on 4 vCPUs (AMD EPYC).", "HSE06 single point with band energies (10 atoms, 5×5×5 k-mesh, bands at 17 k-points, spin-polarised): 7.5 min on 16 vCPUs (AMD EPYC).", "Together these used 2.8 vCPU-hours."]}}